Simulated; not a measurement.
{"formula": "BaSiN2", "space_group": "Cmce", "property": "vacancy", "of": {"defect": "Ba vacancy", "charge": 0}, "method": {"name": "r²SCAN supercell, relaxed in a fixed cell", "program": "dft", "known_error": "In 25 pure metals the vacancy's energy was 0.3 eV from the measured one on average and up to 1.1 eV off, and five vacancies other than O's in compounds with a gap were 0.2 to 1.1 eV too low; no alloy or metallic compound was checked, and of magnetic compounds only two oxides, whose O vacancies were 0.3 and 0.9 eV too high."}, "notes": ["It is in a supercell of 96 atoms that repeats every 11.4 Å.", "In the compound the chemical potential of Ba is at most its element's, and wherever it is lower, the vacancy costs less by as much.", "Only the neutral defect was calculated, though in a crystal with a gap a charged one may cost less.", "The remaining notes are on the crystal's structure and ground state.", "The gap in r²SCAN is typically 20 to 30% too narrow, by our tests."], "caution": "Some of these results are doubtful; see the notes after them.", "structure": {"cell": {"a": 5.612, "b": 11.447, "c": 7.594}, "sites": [["Ba", "8f", 0, 0.1639, 0.0639], ["Si", "8f", 0, 0.0487, 0.6402], ["N", "8e", 0.25, 0.4045, 0.25], ["N", "8f", 0, 0.1012, 0.4201]], "relaxed_in": "r²SCAN", "starting_structure": "a measured one from the Crystallography Open Database"}, "values": {"formation_energy_with_its_atom_put_in_its_element_eV": 5.59, "the_same_with_no_atom_moved_eV": 6.69, "element_as": "bcc Ba (space group Im-3m)", "change_of_net_moment_muB": 0.0}, "ground_state": {"method": "r²SCAN", "program": "dft", "energy_above_hull_meV_per_atom": 0, "magnetic_order": "none"}, "notes_on_the_results": {"notes": ["Relaxing moves the nearest atoms: 6 N by 0.10 Å outwards on average; 2 Si by between 0.05 Å inwards and 0.09 Å outwards.", "The crystal's gap in r²SCAN is 3.42 eV, and the vacancy leaves 2.0 holes in the valence band or near it. Electrons or holes crowd the band of so small a cell, and an estimate of that, 0.21 eV, has been taken off the energy. Even so, the vacancy's energy can lie 0.5 eV from a lone one's.", "Many real oxides, nitrides and halides trap a hole on one or two anions beside a cation's vacancy, and a functional without exact exchange tends to spread it. So such a vacancy's empty levels may lie much deeper in the gap, and nothing here shows that it is a shallow acceptor.", "A learned potential (PET-OMat) gave DFT its first guess, and found no other low minimum by pushing the atoms around this vacancy. From the undistorted crystal, DFT reached the same energy. Four further starting structures for DFT had a new bond between two of the vacancy's anions. Those gave no clearly lower form."]}, "run_times": {"this_property": ["The learned potential PET-OMat, relaxations of a supercell with a vacancy (95 atoms, 1 defect position): 63 s on 16 vCPUs (AMD EPYC).", "r²SCAN relaxation in a fixed cell, 7 runs (4 k-points): from 22 s (95 atoms, 4 steps) to 59 s (95 atoms, 10 steps) on 16 vCPUs (AMD EPYC), summing to 4.3 min.", "r²SCAN single point, 14 runs (95 atoms): from 19 s (4 k-points) to 52 s (4 k-points, spin-polarised) on 16 vCPUs (AMD EPYC), summing to 8.6 min.", "r²SCAN single point (16 atoms, 96 k-points): 10 s on 4 vCPUs (AMD EPYC).", "r²SCAN single point (16 atoms, 24 k-points): 4 s on 4 vCPUs (Intel Xeon 6975P-C).", "Together these used 3.7 vCPU-hours.", "Its runs, timed or not, include those on the perfect crystal, but not any shared ones behind its element's energy."]}}